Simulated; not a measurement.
{"series": "Al0.75Sc0.25N with 2 X on cation sites and 2 Hf on cation sites, in a cell of 48 formula units, stress-free", "what_changes": "the element X", "about": "These values are gathered from the members' own records, and the series may have further members that aren't given here. A pair of members is compared in the methods that have both. The methods disagree on it if two put it in opposite orders, each by more than any stated margin, and it's otherwise too close to tell if one is within that margin. Signs are counted likewise. A percentage is null where the mean size is within the margin. Agreement between methods doesn't show that they're right.", "quantities": [{"quantity": "the rock salt phase's energy over the wurtzite phase's, in meV per formula unit", "methods_and_checks": ["DFT, from structures that the learned potential PET-MAD proposed. Each semilocal functional has its own relaxations, and any other method is a single point on those of r²SCAN+rVV10. Rock salt's cations are always quasi-random. The nearest checks against measurements follow, for r²SCAN+rVV10. The dopant's share past which rock salt is lower than wurtzite, against where it first appears in films: 33% off on 4 values (mark 25%). This missed our marks. It's 49% against 35 to 40% in AlScN, 37% against 58% in ZnMgO, and 19% against 30% in AlCrN."], "members": [{"member": "Mg", "r²SCAN+rVV10": 118.8, "r²SCAN": 164.2, "PBEsol": 43.1, "LDA": 21.7, "HSE06": 124.7}, {"member": "Ca", "r²SCAN+rVV10": 141.7, "r²SCAN": 187.4, "PBEsol": 65.0, "LDA": 43.7, "HSE06": 150.3}, {"member": "Zn", "r²SCAN+rVV10": 147.3, "r²SCAN": 193.3, "PBEsol": 71.9, "LDA": 52.4, "HSE06": 153.9}], "agreement": {"margin": 2.0, "all methods": {"on_each_member's_sign": {"agree": 3, "disagree": 0}, "on_each_pair's_order": {"agree": 3, "disagree": 0}}, "r²SCAN against r²SCAN+rVV10": {"on_each_member's_sign": {"agree": 3, "disagree": 0}, "on_each_pair's_order": {"agree": 3, "disagree": 0}, "mean_difference": 45.7, "mean_absolute_difference_as_percent_of_the_mean_size": 33.6, "mean_absolute_difference_in_changes_between_members_as_percent_of_their_mean_size": 2.1}, "PBEsol against r²SCAN+rVV10": {"on_each_member's_sign": {"agree": 3, "disagree": 0}, "on_each_pair's_order": {"agree": 3, "disagree": 0}, "mean_difference": -75.9, "mean_absolute_difference_as_percent_of_the_mean_size": 55.9, "mean_absolute_difference_in_changes_between_members_as_percent_of_their_mean_size": 4.6}, "LDA against r²SCAN+rVV10": {"on_each_member's_sign": {"agree": 3, "disagree": 0}, "on_each_pair's_order": {"agree": 3, "disagree": 0}, "mean_difference": -96.7, "mean_absolute_difference_as_percent_of_the_mean_size": 71.1, "mean_absolute_difference_in_changes_between_members_as_percent_of_their_mean_size": 10.9}, "HSE06 against r²SCAN+rVV10": {"on_each_member's_sign": {"agree": 3, "disagree": 0}, "on_each_pair's_order": {"agree": 3, "disagree": 0}, "mean_difference": 7.03, "mean_absolute_difference_as_percent_of_the_mean_size": 5.2, "mean_absolute_difference_in_changes_between_members_as_percent_of_their_mean_size": 9.5}}}, {"quantity": "the wurtzite phase's gap, in eV", "methods_and_checks": ["DFT, from structures that the learned potential PET-MAD proposed. Each semilocal functional has its own relaxations, and any other method is a single point on those of r²SCAN+rVV10. The gap counts a defect's level. The nearest checks against measurements follow. The HSE06 gap, against AlScN, AlBN, AlYN and ZnMgO films: 12% off on 13 values (mark 10%); the changes are 39% off; 7 of 8 go the right way. This missed our marks."], "members": [{"member": "Mg", "r²SCAN+rVV10": 3.51, "r²SCAN": 3.53, "PBEsol": 3.08, "LDA": 3.06, "HSE06": 4.35}, {"member": "Ca", "r²SCAN+rVV10": 3.37, "r²SCAN": 3.38, "PBEsol": 2.97, "LDA": 2.96, "HSE06": 4.25}, {"member": "Zn", "r²SCAN+rVV10": 3.25, "r²SCAN": 3.27, "PBEsol": 2.85, "LDA": 2.82, "HSE06": 4.11}], "agreement": {"margin": 0.03, "all methods": {"on_each_member's_sign": {"agree": 3, "disagree": 0}, "on_each_pair's_order": {"agree": 3, "disagree": 0}}, "r²SCAN against r²SCAN+rVV10": {"on_each_member's_sign": {"agree": 3, "disagree": 0}, "on_each_pair's_order": {"agree": 3, "disagree": 0}, "mean_difference": 0.0167, "mean_absolute_difference_as_percent_of_the_mean_size": 0.5, "mean_absolute_difference_in_changes_between_members_as_percent_of_their_mean_size": 3.8}, "PBEsol against r²SCAN+rVV10": {"on_each_member's_sign": {"agree": 3, "disagree": 0}, "on_each_pair's_order": {"agree": 3, "disagree": 0}, "mean_difference": -0.41, "mean_absolute_difference_as_percent_of_the_mean_size": 12.1, "mean_absolute_difference_in_changes_between_members_as_percent_of_their_mean_size": 11.5}, "LDA against r²SCAN+rVV10": {"on_each_member's_sign": {"agree": 3, "disagree": 0}, "on_each_pair's_order": {"agree": 3, "disagree": 0}, "mean_difference": -0.43, "mean_absolute_difference_as_percent_of_the_mean_size": 12.7, "mean_absolute_difference_in_changes_between_members_as_percent_of_their_mean_size": 15.4}, "HSE06 against r²SCAN+rVV10": {"on_each_member's_sign": {"agree": 3, "disagree": 0}, "on_each_pair's_order": {"agree": 3, "disagree": 0}, "mean_difference": 0.86, "mean_absolute_difference_as_percent_of_the_mean_size": 25.5, "mean_absolute_difference_in_changes_between_members_as_percent_of_their_mean_size": 15.4}}}, {"quantity": "the barrier to uniform reversal by the layered hexagonal structure, in meV per formula unit", "methods_and_checks": ["DFT, from structures that the learned potential PET-MAD proposed. Each semilocal functional has its own relaxations, and any other method is a single point on those of r²SCAN+rVV10. A barrier is its top over the starting state, so it leaves out the larger climb from any lower structure on the way. Barriers have no measured values. The nearest checks against measurements follow, for r²SCAN+rVV10. The steepest slope of a uniform reversal's energy against its polarisation, in stress-free cells, against alloy films' coercive fields: 4.0 times as large on 9 values (mark 50%). This missed our marks. In clamped AlScN it's 6 times. Films switch by nuclei and moving walls. That slope's relative changes, against those of coercive fields: the changes are 39% off; 12 of 14 go the right way. This met our marks."], "members": [{"member": "Mg", "r²SCAN+rVV10": 87.4, "r²SCAN": 96.4, "PBEsol": 59.4, "LDA": 53.7, "HSE06": 85.4}, {"member": "Ca", "r²SCAN+rVV10": 100.9, "r²SCAN": 110.2, "PBEsol": 70.6, "LDA": 64.5, "HSE06": 99.2}, {"member": "Zn", "r²SCAN+rVV10": 98.9, "r²SCAN": 108.3, "PBEsol": 69.0, "LDA": 63.7, "HSE06": 96.8}], "agreement": {"margin": 2.0, "all methods": {"on_each_member's_sign": {"agree": 3, "disagree": 0}, "on_each_pair's_order": {"agree": 2, "disagree": 0, "too_close_to_tell": 1}}, "r²SCAN against r²SCAN+rVV10": {"on_each_member's_sign": {"agree": 3, "disagree": 0}, "on_each_pair's_order": {"agree": 2, "disagree": 0, "too_close_to_tell": 1}, "mean_difference": 9.23, "mean_absolute_difference_as_percent_of_the_mean_size": 9.6, "mean_absolute_difference_in_changes_between_members_as_percent_of_their_mean_size": 3.0}, "PBEsol against r²SCAN+rVV10": {"on_each_member's_sign": {"agree": 3, "disagree": 0}, "on_each_pair's_order": {"agree": 2, "disagree": 0, "too_close_to_tell": 1}, "mean_difference": -29.4, "mean_absolute_difference_as_percent_of_the_mean_size": 30.7, "mean_absolute_difference_in_changes_between_members_as_percent_of_their_mean_size": 17.0}, "LDA against r²SCAN+rVV10": {"on_each_member's_sign": {"agree": 3, "disagree": 0}, "on_each_pair's_order": {"agree": 2, "disagree": 0, "too_close_to_tell": 1}, "mean_difference": -35.1, "mean_absolute_difference_as_percent_of_the_mean_size": 36.7, "mean_absolute_difference_in_changes_between_members_as_percent_of_their_mean_size": 20.0}, "HSE06 against r²SCAN+rVV10": {"on_each_member's_sign": {"agree": 3, "disagree": 0}, "on_each_pair's_order": {"agree": 2, "disagree": 0, "too_close_to_tell": 1}, "mean_difference": -1.93, "mean_absolute_difference_as_percent_of_the_mean_size": 2.0, "mean_absolute_difference_in_changes_between_members_as_percent_of_their_mean_size": 3.0}}}, {"quantity": "the barrier on the lowest free path found, in meV per formula unit", "methods_and_checks": ["DFT, from structures that the learned potential PET-MAD proposed. Each semilocal functional has its own relaxations, and any other method is a single point on those of r²SCAN+rVV10. A barrier is its top over the starting state, so it leaves out the larger climb from any lower structure on the way. On a free path the rows of atoms needn't reverse in step, so its barrier depends on the cell's size. The main method is r²SCAN+rVV10. The other methods have only the saddle that is highest in the main one. Barriers have no measured values. The nearest checks against measurements follow, for r²SCAN+rVV10. The steepest slope of a uniform reversal's energy against its polarisation, in stress-free cells, against alloy films' coercive fields: 4.0 times as large on 9 values (mark 50%). This missed our marks. In clamped AlScN it's 6 times. Films switch by nuclei and moving walls. That slope's relative changes, against those of coercive fields: the changes are 39% off; 12 of 14 go the right way. This met our marks."], "members": [{"member": "Mg", "note": "Its own record lists a doubt. In LDA no saddle was found near the free path's top, so it has no value there.", "r²SCAN+rVV10": 69.6, "r²SCAN": 67.0, "PBEsol": 64.6, "HSE06": 65.5}, {"member": "Ca", "r²SCAN+rVV10": 66.6, "r²SCAN": 64.7, "PBEsol": 59.1, "LDA": 59.0, "HSE06": 62.8}, {"member": "Zn", "r²SCAN+rVV10": 69.2, "r²SCAN": 66.4, "PBEsol": 64.7, "LDA": 66.4, "HSE06": 64.9}], "agreement": {"margin": 2.0, "all methods": {"on_each_member's_sign": {"agree": 3, "disagree": 0}, "on_each_pair's_order": {"agree": 1, "disagree": 0, "too_close_to_tell": 2}}, "r²SCAN against r²SCAN+rVV10": {"on_each_member's_sign": {"agree": 3, "disagree": 0}, "on_each_pair's_order": {"agree": 1, "disagree": 0, "too_close_to_tell": 2}, "mean_difference": -2.43, "mean_absolute_difference_as_percent_of_the_mean_size": 3.6, "mean_absolute_difference_in_changes_between_members_as_percent_of_their_mean_size": null}, "PBEsol against r²SCAN+rVV10": {"on_each_member's_sign": {"agree": 3, "disagree": 0}, "on_each_pair's_order": {"agree": 2, "disagree": 0, "too_close_to_tell": 1}, "mean_difference": -5.67, "mean_absolute_difference_as_percent_of_the_mean_size": 8.3, "mean_absolute_difference_in_changes_between_members_as_percent_of_their_mean_size": null}, "HSE06 against r²SCAN+rVV10": {"on_each_member's_sign": {"agree": 3, "disagree": 0}, "on_each_pair's_order": {"agree": 2, "disagree": 0, "too_close_to_tell": 1}, "mean_difference": -4.07, "mean_absolute_difference_as_percent_of_the_mean_size": 5.9, "mean_absolute_difference_in_changes_between_members_as_percent_of_their_mean_size": null}, "LDA against r²SCAN+rVV10": {"on_each_member's_sign": {"agree": 2, "disagree": 0}, "on_each_pair's_order": {"agree": 1, "disagree": 0}, "mean_difference": -5.2, "mean_absolute_difference_as_percent_of_the_mean_size": 7.7, "mean_absolute_difference_in_changes_between_members_as_percent_of_their_mean_size": 184.6}}}, {"quantity": "the polarisation that reverses by the layered hexagonal structure, in μC/cm²", "methods_and_checks": ["DFT, from structures that the learned potential PET-MAD proposed. Each semilocal functional has its own relaxations, and any other method is a single point on those of r²SCAN+rVV10. The nearest checks against measurements follow, for r²SCAN+rVV10. The polarisation, against the remanent one of AlScN, AlBN, AlYN, AlGdN, GaScN and ZnMgO films: 7% off on 15 values (mark 10%); the changes are 37% off; 6 of 6 go the right way. This met our marks."], "members": [{"member": "Mg", "r²SCAN+rVV10": 111.6, "r²SCAN": 112.3, "PBEsol": 109.8, "LDA": 110.3}, {"member": "Ca", "r²SCAN+rVV10": 109.7, "r²SCAN": 110.4, "PBEsol": 108.0, "LDA": 108.4}, {"member": "Zn", "r²SCAN+rVV10": 113.1, "r²SCAN": 113.6, "PBEsol": 111.5, "LDA": 112.2}], "agreement": {"margin": 0.3, "all methods": {"on_each_member's_sign": {"agree": 3, "disagree": 0}, "on_each_pair's_order": {"agree": 3, "disagree": 0}}, "r²SCAN against r²SCAN+rVV10": {"on_each_member's_sign": {"agree": 3, "disagree": 0}, "on_each_pair's_order": {"agree": 3, "disagree": 0}, "mean_difference": 0.633, "mean_absolute_difference_as_percent_of_the_mean_size": 0.6, "mean_absolute_difference_in_changes_between_members_as_percent_of_their_mean_size": 5.9}, "PBEsol against r²SCAN+rVV10": {"on_each_member's_sign": {"agree": 3, "disagree": 0}, "on_each_pair's_order": {"agree": 3, "disagree": 0}, "mean_difference": -1.7, "mean_absolute_difference_as_percent_of_the_mean_size": 1.5, "mean_absolute_difference_in_changes_between_members_as_percent_of_their_mean_size": 5.9}, "LDA against r²SCAN+rVV10": {"on_each_member's_sign": {"agree": 3, "disagree": 0}, "on_each_pair's_order": {"agree": 3, "disagree": 0}, "mean_difference": -1.17, "mean_absolute_difference_as_percent_of_the_mean_size": 1.0, "mean_absolute_difference_in_changes_between_members_as_percent_of_their_mean_size": 11.8}}}]}